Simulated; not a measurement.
{"formula": "Li3Ce3PaS8", "space_group": "R-3m", "property": "relaxed structure and formation energy", "method": {"name": "r²SCAN", "program": "dft", "known_error": "On compounds of Pa to Cm in our tests, with or without rVV10, it missed over 50 measured formation enthalpies by 0.07 to 0.08 eV per atom and 147 volumes by 2.2% on average. Its competing phases and elements may have used any of our builds. Put on one zero, their energies agreed within 0.13 meV per atom in nine of ten, but about one magnetic run in fifty ended in another state."}, "notes": ["A learned potential took the relaxation's first steps, and DFT finished it. No distortion of lower symmetry was looked for, except any that an order of spins or orbitals brings, so the crystal may be unstable against one.", "The values with spin–orbit coupling rest on a further run, with no atom moved and the spins started along c. All the others leave it out. With Pa to Cm we haven't tested the coupling's effect on the formation energy against measurement, and it can differ much between functionals and between programs.", "The hull is built from a list of measured and predicted phases of these elements, in the same method. Most of those were relaxed by a learned potential and then loosely by DFT, which in a few left the potential's cell as it was.", "In our tests the cohesive energies of Th to Cm missed by up to 1 eV per atom.", "A label such as S1 counts that element's sites, in the structure's order.", "The formation energy is relative to bcc Li, fcc Ce, tetragonal Pa and orthorhombic S₈.", "Our list of phases has no other structure of this formula, so none was compared.", "Few compounds of Pa have been made, so a missing competing phase is likelier than usual.", "r²SCAN leaves the 4f electron of trivalent Ce at the Fermi level, which can make an insulator a metal. A partly filled 4f shell has several states in r²SCAN, and a calculation can end in one that is up to 0.1 eV per atom above the lowest.", "A partly filled 5f shell has several states in r²SCAN, and a calculation can end in one that is up to 0.1 eV per atom above the lowest, with another gap and another ranking of the magnetic orders.", "The moments on protactinium are the spins alone, without the orbital moment, which opposes the spin and is usually as large or larger. The real moments on protactinium, and their order, may be quite different, or they may vanish.", "Protactinium has no stable isotope, so this crystal is radioactive.", "Its two gaps alone don't show whether spin–orbit coupling has inverted the bands.", "With spin–orbit coupling a gap in r²SCAN is usually too narrow, unless the bands are inverted, so it needn't be nearer the real one than the gap without.", "r²SCAN can choose the wrong magnetic order, or give one to a crystal that really has none.", "The moment on Ce is the spin alone, without the orbital moment, which opposes the spin and is usually larger."], "caution": "Some of these results are doubtful; see the notes after them.", "values": {"formation_energy_eV_per_atom": -2.015, "energy_above_hull_meV_per_atom": 59, "cohesive_energy_eV_per_atom": 5.13, "band_gap_eV": 0.31, "gap_is_direct": false, "least_direct_gap_eV": 0.32, "density_g_per_cm3": 4.26, "volume_Å3_per_atom": 24.12, "magnetic_order": "ferromagnetic", "kind_of_order_is_decided_in_this_method": false, "net_moment_μB_per_formula_unit": 4.0, "formation_energy_with_spin_orbit_eV_per_atom": -2.014, "band_gap_with_spin_orbit_eV": 0.21, "dimensions_of_bonding": 3, "is_polar": false, "nearest_neighbours_Å": {"Pa–S": 2.73, "Li–S": 2.8, "Ce–S": 2.84}, "neighbours": {"Li": "6 S (4 at 2.80 and 2 at 2.82 Å) [LiS₆ octahedron, angles 85 to 95°]", "Ce": "6 S (2 at 2.84 and 4 at 2.87 Å) [CeS₆ octahedron, angles 82 to 98°]", "Pa": "6 S at 2.73 Å [PaS₆ octahedron]", "S1": "3 Li at 2.82 Å and 3 Ce at 2.84 Å", "S2": "1 Pa at 2.73 Å, 2 Li at 2.80 Å and 2 Ce at 2.87 Å"}, "shortest_distances_of_other_pairs_Å": {"Li–Ce": 3.88, "Li–Pa": 3.88}, "lowest_mixture_of_other_formulas": [{"formula": "Ce2PaS5", "space_group": "Pnma", "share_of_atoms": 0.533, "formation_energy_eV_per_atom": -2.277, "structure_is_by_analogy": true}, {"formula": "LiCeS2", "space_group": "Pnma", "share_of_atoms": 0.267, "formation_energy_eV_per_atom": -2.09, "structure_is_by_analogy": true}, {"formula": "Li2S", "space_group": "Fm-3m", "share_of_atoms": 0.2, "formation_energy_eV_per_atom": -1.511, "structure_is_from": "the Materials Project"}], "energy_above_that_mixture_meV_per_atom": 59}, "structure": {"cell": {"a": 8.259, "c": 18.371}, "sites": [["Li", "9d", 0.5, 0, 0.5], ["Ce", "9e", 0.5, 0, 0], ["Pa", "3a", 0, 0, 0], ["S", "6c", 0, 0, 0.2491], ["S", "18h", 0.1586, 0.8414, 0.0823]], "relaxed_in": "r²SCAN", "before_relaxation": {"source": "a calculated one from the Alexandria database", "space_group": "R-3m", "cell": {"a": 8.155, "c": 18.365}, "sites": [["Li", "9d", 0.5, 0, 0.5], ["Ce", "9e", 0.5, 0, 0], ["Pa", "3a", 0, 0, 0], ["S", "6c", 0, 0, 0.2482], ["S", "18h", 0.1582, 0.8418, 0.0823]]}}, "notes_on_the_results": {"notes": ["Through its 6 S, Li shares edges with 4 Li, 4 Ce and 2 Pa, and corners with 6 Ce. Through its 6 S, Ce shares edges with 4 Li, 4 Ce and 2 Pa, and corners with 6 Li. Through its 6 S, Pa shares edges with 6 Li and 6 Ce.", "The magnetic order is undecided, since the runs disagree on how the lowest states rank.", "The band gap is indirect, from the zone-boundary point k = (0, 0, 1.5) to Γ. Both edges of the gap belong to the majority spin. The least direct gap within one spin lies at Γ. r²SCAN puts the filled 5f levels of protactinium too high and the empty ones too low, so the real gap may be much wider than r²SCAN's. Here k is in the reciprocal axes of the conventional cell."]}, "run_times": {"relaxation_and_ground_state": ["The learned potential PET-MAD, first guess at the structure, which DFT may not use (15 atoms): 14 s on 4 vCPUs (Intel Xeon).", "r²SCAN single point, 3 runs (15 atoms, spin-polarised): from 28 s (50 k-points, light settings) to 31 s (3×3×3 k-mesh) on 4 vCPUs (AMD EPYC), summing to 87 s.", "r²SCAN single point, 6 runs (spin-polarised): from 14 s (15 atoms, 50 k-points, light settings) to 8.9 min (15 atoms, 5×5×5 k-mesh) on 16 vCPUs, summing to 13 min.", "r²SCAN relaxation, with its SCF unconverged, 3 runs (15 atoms, spin-polarised): from 74 s (5×5×5 k-mesh) to 1.7 min (5×5×5 k-mesh, 1 step) on 16 vCPUs (Intel Xeon), summing to 4.5 min.", "r²SCAN relaxation, 5 runs (15 atoms, spin-polarised): from 3.2 min (4×4×4 k-mesh, 6 steps) to 12 min (5×5×5 k-mesh, 4 steps) on 16 vCPUs, summing to 34 min.", "r²SCAN single point, with its SCF unconverged (15 atoms, 128 k-points, spin-polarised): 1.7 min on 16 vCPUs (Intel Xeon).", "r²SCAN single point (15 atoms, 50 k-points, light settings): 5 s on 4 vCPUs (AMD EPYC).", "r²SCAN single point with band energies, 4 runs (15 atoms, spin-polarised): from 2.1 min (5×5×5 k-mesh, bands at 20 k-points) to 22 min (5×5×5 k-mesh, bands at 118 k-points) on 16 vCPUs (Intel Xeon), summing to 32 min.", "r²SCAN+SOC single point with band energies, 2 runs (15 atoms, 36 k-points): 5.2 min (bands at 14 k-points) and 8.8 min (with a search for the band edges over many further k-points) on 16 vCPUs (Intel Xeon).", "Together these used 27 vCPU-hours."]}}